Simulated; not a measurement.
{"formula": "C5H10N2O2", "space_group": "P2_1/c", "property": "effective masses", "method": {"name": "r²SCAN+rVV10 without spin–orbit coupling or phonons, as the bare bands' conductivity masses, averaged over each edge's carriers at 300 K", "program": "The DFT code and BoltzTraP2 26.3.1"}, "notes": ["A carrier's mass is the harmonic mean over directions.", "The distance to the next band is the least at one k-point, among the states within 0.1 eV of the edge.", "The remaining notes are on the crystal's structure and ground state.", "In a crystal of molecules, the gap in r²SCAN+rVV10 was typically 35 to 45% narrower than by G₀W₀ in our tests."], "caution": "Some of these results are doubtful; see the notes after them.", "values": {"electron_mass_mₑ": 2.7, "electron_masses_by_direction_mₑ": {"at 9° from the normal to the ab plane": 2.2, "along b": 2.2, "at 9° from a": 4.7}, "electron_density_of_states_mass_mₑ": 2.7, "effective_density_of_conduction_states_at_300_K_per_cm3": 1.1e+20, "conduction_bottom_at": "Γ", "distance_to_the_next_conduction_band_eV": 0.12, "hole_mass_mₑ": 4.9, "hole_masses_by_direction_mₑ": {"at 6° from the normal to the ab plane": 1.9, "along b": 13, "at 6° from a": 31}, "hole_density_of_states_mass_mₑ": 9.7, "effective_density_of_valence_states_at_300_K_per_cm3": 7.6e+20, "valence_top_at": "Γ", "distance_to_the_next_valence_band_eV": 0.0}, "structure": {"cell": {"a": 6.384, "b": 9.417, "c": 11.885, "beta": 114.98}, "sites": [["C", "4e", -0.0005, 0.032, 0.1934], ["C", "4e", 0.2402, 0.5014, 0.7918], ["C", "4e", 0.3333, 0.5506, 0.1277], ["C", "4e", 0.426, 0.0846, 0.2727], ["C", "4e", 0.4299, 0.0474, 0.1488], ["H", "4e", 0.0158, 0.509, 0.4], ["H", "4e", 0.044, 0.644, 0.3042], ["H", "4e", 0.0319, 0.6396, 0.0101], ["H", "4e", 0.1296, 0.0319, 0.7923], ["H", "4e", 0.2562, 0.7614, 0.0953], ["H", "4e", 0.2505, 0.0219, 0.3842], ["H", "4e", 0.2781, 0.6143, 0.7899], ["H", "4e", 0.4086, 0.257, 0.0986], ["H", "4e", 0.3938, 0.1985, 0.2746], ["H", "4e", 0.4562, 0.1328, -0.0006], ["O", "4e", 0.2707, 0.0745, 0.5995], ["O", "4e", 0.4384, 0.5789, 0.6201], ["N", "4e", 0.1952, 0.6603, 0.0754], ["N", "4e", 0.4313, 0.155, 0.0771]], "relaxed_in": "r²SCAN+rVV10", "starting_structure": "a measured one from the Crystallography Open Database"}, "ground_state": {"method": "r²SCAN+rVV10", "program": "dft", "energy_above_hull_meV_per_atom": 77, "magnetic_order": "none"}, "notes_on_the_results": {"notes": ["The remaining notes are on the crystal's structure and ground state.", "Its volume ends 5% smaller than in the measured structure from which it began. The calculation leaves out thermal and zero-point expansion."], "on_the_method": {"known_error": "We have no test on crystals of molecules or on bands as narrow as its holes', whose masses depend strongly on the functional, and whose real carriers often hop as small polarons."}}, "run_times": {"this_property": ["r²SCAN+rVV10 single point with band energies, 7 runs (76 atoms, 16 k-points): from 14 s (bands at 5 k-points) to 1.8 min (bands at 320 k-points) on 16 vCPUs (Intel Xeon), summing to 6.6 min.", "BoltzTraP2, band interpolation and Boltzmann transport (76 atoms, 8 bands, 485 irreducible k-points): 16 s on 4 vCPUs (AMD EPYC).", "Together these used 1.8 vCPU-hours."]}}